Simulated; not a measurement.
{"material": "amorphous Ta₂O₅", "defect": "F in place of O", "method": "These results are calculated by density functional theory, in the hybrid HSE06 unless a key names another functional. The film is modelled by 6 periodic cells, with no surface, which were chosen from 8 for a low energy and a wide gap. First the learned potential PET-MAD-S 1.6 quenched them from the melt at about 70 K/ps, with springs to keep hot anions from pairing. r²SCAN then aged each by keeping whichever of over 100 local disturbances lowered it, and r²SCAN+rVV10 relaxed it to zero stress. Plain r²SCAN then relaxed its atoms once more. Each site is a random O atom of a cell. The film only relaxes about the defect, and isn't melted or annealed with it, so an impurity that was there during growth may be bonded otherwise. Our plane-wave PAW DFT code relaxed each charge at fixed volume and spin, first in r²SCAN (500 eV) from distorted starts and from the neighbouring charges' structures, and then in HSE06 (450 eV) from the best of those, at Γ. Spin–orbit coupling and zero-point motion are left out. Charged cells have Kumagai and Oba's correction, and vertical levels that of Gake et al., both in our own code, with the film's dielectric constants from perturbation theory in r²SCAN, at Γ in one to three of its cells.", "known_error": "In our tests, mostly on vacancies, H and main-group guests in oxides and nitrides, a site's thermodynamic level in HSE06 moved by 0.05 eV in VASP at the same structures (root mean square), by 0.2 in a cell four times as large, and by 0.2 with 60% more starts, which moved a mean of six sites by 0.1. Most hardly moved, and a few by 1 eV or more. Those starts moved HSE06's vertical levels by 0.4 eV, and formation energies in both HSE06 and r²SCAN by 0.2, apart from two sites in Si₃N₄. Where we compared them, HSE06's gaps of such cells lay from about 1.5 eV under measured ones (SiO₂ and AlN) to about 1 over (Nb₂O₅), so whether a level near an edge is in a real film's gap isn't settled.", "check_against_measurements": "In HSE06, eleven vertical levels in amorphous oxides were 0.9 eV from measured absorption, photoemission and detrapping energies (root mean square), which misses our bar of 0.6, though an absorption also has the attraction that these leave out. The error in a change was 1.2 eV, against 2.1 for predicting none. HSE06's thermodynamic levels in two silicate glasses failed against redox potentials in melts: under 80% of pairs were in order, and changes were worse than predicting none. A melt compensates each charge and these cells don't, and the errors follow the defect's charge, by about 1 eV for each unit.", "definitions": "A level is the Fermi level at which two relaxed charges are equal in energy, whatever barrier lies between them. A vertical level keeps the atoms of its first charge, and has no attraction between electron and hole. Each method's edges are its own highest filled and lowest empty levels of the same cell with nothing added. They can be tail states, and they and the film's own traps can lie on the miscoordinated atoms that a fast quench leaves. U is the level at which a charge gains an electron less that at which it loses one. It is given only at sites where every carrier is on or beside the defect, so its mean needn't be the difference of the mean levels. A carrier counts as spread if under about half of it lies in a sphere of 15 atoms' volume. So small a cell can't hold a shallow, hydrogen-like state. A state with no unpaired electron is spin-restricted. Each method has its own state of each charge, which is the lowest that it found, except that one with a spread carrier has to be 0.7 eV lower to count, and one with a carrier trapped elsewhere 0.5 eV. Charges that weren't tried can be lower, as the film itself can trap further carriers. A bond is any contact within 0.45 Å of the covalent radii's sum that no third atom bridges at over 80°. Formation energies have the Fermi level at the method's own valence edge, and exchange atoms with F₂ molecules and O₂ molecules. They leave out what the glass itself gained, where undoing the defect shows a gain. An atom's spin or share is that in its Voronoi cell.", "charges_tried": ["+1", "0", "−1"], "site": "4 of 6", "place_angstrom": [6.89, 9.37, 9.47], "bonds_of_the_O_that_was_there_in_r2scan": "Ta at 2.09, Ta at 2.10, Ta at 2.14 Å", "the_host_cells_atoms_by_number_of_bonds_in_r2scan": {"O": {"2": 60, "3": 15}, "Ta": {"4": 1, "5": 14, "6": 14, "7": 1}}, "structure_before_relaxing_made_from_the_r2scan_host": {"lattice_angstrom": [[11.385, -0.149, 0.019], [-0.15, 11.592, -0.033], [0.018, -0.032, 11.585]], "positions_angstrom": {"O1": [10.08, 2.67, 7.03], "O2": [6.6, 0.81, 3.03], "O3": [1.36, 6.99, 7.25], "O4": [3.78, 0.42, 7.86], "O5": [0.48, 7.33, 9.8], "O6": [8.26, 4.22, 11.68], "O7": [0.49, 2.14, 9.58], "O8": [7.6, 3.61, 7.08], "O9": [2.51, 10.36, 0.51], "O10": [4.69, 9.65, 7.81], "O11": [7.02, 8.35, 1.96], "O12": [11.04, 9.82, 5.12], "O13": [7.84, -1.3, 3.63], "O14": [6.18, 9.3, 5.57], "O15": [6.3, 3.47, 1.63], "O16": [4.39, 12.11, 4.33], "O17": [3.3, 6.65, 11.03], "O18": [7.62, 5.57, 5.23], "O19": [2.9, 8.93, 9.8], "O20": [3.16, 3.26, 3.51], "O21": [10.96, 4.2, 2.57], "O22": [5.86, 11.61, 6.14], "O23": [5.0, 9.76, 3.15], "O24": [5.49, 5.91, 6.39], "O25": [0.71, 3.21, 4.6], "O26": [2.99, 5.38, 8.45], "O27": [10.39, 6.23, 0.28], "O28": [1.05, 8.03, 0.74], "O29": [7.23, 1.32, 10.94], "O30": [9.91, 0.61, 10.91], "O31": [1.83, 5.92, 3.08], "O32": [3.13, 7.97, 2.15], "O33": [2.7, 1.44, 5.53], "O34": [10.83, 11.57, 8.2], "O35": [8.93, 3.02, 9.53], "O36": [5.44, 6.15, 1.56], "O37": [9.92, 4.56, 5.12], "O38": [10.57, 9.06, 7.38], "O39": [4.81, 8.71, 12.05], "O40": [4.74, -0.13, -0.85], "O41": [8.76, 2.34, 4.22], "O42": [1.4, 4.73, 10.34], "O43": [5.26, 4.44, 10.68], "O44": [5.44, 7.28, 4.06], "O45": [7.19, 8.03, 7.38], "O46": [10.53, 6.99, 5.65], "O47": [8.61, 5.39, 2.57], "O48": [8.7, 2.24, 1.59], "O49": [7.46, 10.57, 0.38], "O50": [10.63, 3.26, 0.09], "O51": [1.69, 3.47, 1.33], "O52": [5.51, 6.9, 9.08], "O53": [4.97, 2.94, 6.67], "O54": [10.93, 4.89, 8.23], "O55": [8.29, 5.77, 8.56], "O56": [1.56, 8.15, 4.63], "O57": [6.59, 11.63, 8.61], "O58": [1.82, 9.71, 7.11], "O59": [1.99, 11.42, 9.68], "O60": [3.05, 2.33, 10.8], "O61": [9.18, 7.98, 10.01], "O62": [1.12, 0.97, 0.16], "O63": [9.67, 8.7, 1.1], "O64": [7.14, 6.5, 11.04], "O65": [0.72, 9.73, 2.76], "O66": [3.63, 1.03, 1.75], "O67": [6.24, 3.42, 4.28], "O68": [1.26, 0.86, 3.19], "O69": [10.63, 0.6, 5.22], "O70": [8.32, 10.63, 6.8], "O71": [10.82, 6.96, 3.08], "O72": [11.19, 9.85, 10.6], "O73": [8.25, 7.74, 4.51], "O74": [9.77, 11.05, 2.4], "Ta75": [10.14, 10.75, 6.67], "Ta76": [4.39, 1.2, 6.33], "Ta77": [9.17, 4.08, 8.09], "Ta78": [6.02, 10.81, 4.24], "Ta79": [3.07, 0.58, 0.01], "Ta80": [1.41, 4.15, 3.03], "Ta81": [7.3, 2.46, 2.95], "Ta82": [11.18, 10.98, 3.55], "Ta83": [1.27, 3.03, 11.06], "Ta84": [6.26, 4.25, 5.96], "Ta85": [4.24, 5.78, 9.75], "Ta86": [8.92, 2.14, 11.29], "Ta87": [6.42, 4.98, 0.48], "Ta88": [9.8, 4.78, 1.17], "Ta89": [3.02, 1.44, 3.56], "Ta90": [6.43, 11.18, 10.41], "Ta91": [1.08, 5.91, 8.8], "Ta92": [5.16, 7.96, 2.25], "Ta93": [10.33, 2.7, 5.2], "Ta94": [8.29, 9.75, 1.81], "Ta95": [1.19, 7.81, 2.8], "Ta96": [0.49, 8.29, 6.22], "Ta97": [10.72, 8.1, 11.14], "Ta98": [2.96, 10.22, 8.42], "Ta99": [6.54, 9.98, 7.49], "Ta100": [7.51, 7.32, 9.38], "Ta101": [2.94, 8.55, 11.71], "Ta102": [0.22, 0.26, 10.04], "Ta103": [6.63, 7.31, 5.51], "Ta104": [9.4, 6.22, 4.26], "F105": [6.89, 9.37, 9.47]}}, "gap_in_hse06_ev": 5.05, "gap_in_r2scan_ev": 3.94, "levels": [{"charges": "+1/0", "above_valence_edge_in_hse06_ev": 4.69, "below_conduction_edge_in_hse06_ev": 0.36, "above_valence_edge_in_r2scan_ev": 3.88, "notes_on_hse06": ["Here the spin changes on the atoms beside the F, and hardly on the F itself."]}, {"charges": "0/−1", "above_valence_edge_in_hse06_ev": 4.65, "below_conduction_edge_in_hse06_ev": 0.4, "above_valence_edge_in_r2scan_ev": 3.85, "notes_on_hse06": ["Here the spin changes on the atoms beside the F, and hardly on the F itself."]}, {"charges": "+1/−1", "above_valence_edge_in_hse06_ev": 4.67, "below_conduction_edge_in_hse06_ev": 0.38, "above_valence_edge_in_r2scan_ev": 3.87}], "vertical_levels": [{"from_charge": "0", "to_charge": "+1", "above_valence_edge_in_hse06_ev": 3.92, "below_conduction_edge_in_hse06_ev": 1.13}], "u_by_charge_in_hse06_ev": {"0": -0.04}, "states_in_hse06": [{"charge": "+1", "unpaired_electrons": 0, "lowest_of_the_charges_tried_at_fermi_levels": "below 4.67 eV", "formation_energy_in_hse06_ev": -3.86, "formation_energy_in_r2scan_ev": -3.04, "correction_included_in_hse06_ev": 0.04, "bonds_of_the_added_F": "Ta at 2.10, Ta at 2.19 Å", "unpaired_electrons_tried_in_either_method": [0], "starts": {"HSE06": 1, "r²SCAN": 6}, "largest_force_ev_per_angstrom": 0.028, "relaxed_positions_of_atoms_that_moved_over_0.15_angstrom": {"O6": [8.32, 4.25, 11.87], "O11": [6.98, 8.46, 1.84], "O29": [7.17, 1.77, 10.82], "O35": [9.05, 3.2, 9.53], "O37": [9.9, 4.54, 5.34], "O40": [4.74, 0.13, -0.74], "O41": [8.84, 2.4, 4.1], "O48": [8.59, 2.02, 1.52], "O49": [7.37, 10.78, 0.33], "O52": [5.58, 6.73, 9.01], "O54": [11.05, 4.88, 8.12], "O55": [8.41, 5.76, 8.37], "O57": [6.69, 11.42, 8.76], "O63": [9.58, 8.81, 1.0], "O64": [7.22, 6.32, 10.92], "Ta77": [9.31, 4.03, 7.97], "Ta86": [9.06, 2.28, 11.31], "Ta88": [9.84, 4.93, 1.3], "Ta90": [6.42, 11.67, 10.55], "Ta100": [7.57, 7.13, 9.28], "F105": [6.89, 9.11, 9.44]}}, {"charge": "0", "unpaired_electrons": 1, "carriers": "on or beside the defect", "formation_energy_in_hse06_ev": 0.83, "formation_energy_in_r2scan_ev": 0.84, "bonds_of_the_added_F": "Ta at 2.06, Ta at 2.26 Å", "atoms_with_most_spin": [{"atom": "Ta99", "spin": 0.58, "from_the_added_atom_angstrom": 2.3, "bonds": "O at 1.96, O at 2.00, O at 2.06, O at 2.06, O at 2.08, O at 2.19, F at 2.26 Å"}], "unpaired_electrons_tried_in_either_method": [1], "starts": {"HSE06": 1, "r²SCAN": 10}, "largest_force_ev_per_angstrom": 0.032, "relaxed_positions_of_atoms_that_moved_over_0.15_angstrom": {"O1": [10.07, 2.5, 7.01], "O6": [8.33, 4.26, 11.87], "O11": [6.98, 8.45, 1.82], "O19": [2.75, 8.97, 9.81], "O29": [7.18, 1.77, 10.83], "O35": [9.05, 3.21, 9.53], "O37": [9.88, 4.54, 5.38], "O40": [4.74, 0.13, -0.74], "O41": [8.84, 2.41, 4.1], "O48": [8.6, 2.03, 1.52], "O49": [7.39, 10.77, 0.33], "O52": [5.57, 6.69, 8.98], "O54": [11.06, 4.84, 8.1], "O55": [8.43, 5.76, 8.36], "O57": [6.7, 11.43, 8.76], "O63": [9.59, 8.8, 1.0], "O64": [7.2, 6.32, 10.89], "Ta77": [9.29, 4.03, 7.95], "Ta86": [9.06, 2.28, 11.3], "Ta88": [9.84, 4.92, 1.32], "Ta90": [6.43, 11.66, 10.55], "Ta100": [7.56, 7.15, 9.25], "F105": [6.87, 9.08, 9.49]}}, {"charge": "−1", "unpaired_electrons": 0, "carriers": "on or beside the defect", "lowest_of_the_charges_tried_at_fermi_levels": "above 4.67 eV", "formation_energy_in_hse06_ev": 5.49, "formation_energy_in_r2scan_ev": 4.7, "correction_included_in_hse06_ev": 0.06, "bonds_of_the_added_F": "Ta at 2.04, Ta at 2.27 Å", "other_minima": [{"uncorrected_energy_over_this_in_hse06_ev": 0.21, "unpaired_electrons": 2, "carriers": "some trapped elsewhere in the film"}], "unpaired_electrons_tried_in_either_method": [0, 2], "starts": {"HSE06": 2, "r²SCAN": 15}, "largest_force_ev_per_angstrom": 0.02, "relaxed_positions_of_atoms_that_moved_over_0.15_angstrom": {"O10": [4.83, 9.61, 7.96], "O18": [7.58, 5.5, 5.1], "O45": [7.24, 7.76, 7.25], "O49": [7.47, 10.85, 0.72], "O57": [6.96, 11.05, 8.92], "O58": [1.96, 9.62, 7.12], "O67": [6.18, 3.28, 4.31], "Ta90": [6.46, 11.16, 10.67], "Ta99": [6.68, 9.68, 7.49], "Ta103": [6.58, 7.23, 5.39], "F105": [6.75, 9.14, 10.58]}}]}